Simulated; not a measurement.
{"formula": "NaLiSbCl6", "space_group": "P-31c", "property": "effective masses", "method": {"name": "r²SCAN+rVV10 without spin–orbit coupling or phonons, as the bare bands' conductivity masses, averaged over each edge's carriers at 300 K", "program": "The DFT code and BoltzTraP2 26.3.1", "known_error": "We have no test on magnets or on bands as narrow as its holes', whose masses depend strongly on the functional, and whose real carriers often hop as small polarons."}, "notes": ["A carrier's mass is the harmonic mean over directions.", "The distance to the next band is the least at one k-point, among the states within 0.1 eV of the edge.", "A density-of-states mass is that of one band with both spins which would hold as many carriers.", "The moments are held in their order, which a real crystal may have lost at 300 K. Another order, even of nearly the same energy, can halve or double a heavy mass.", "Values are capped at 50 mₑ. A heavier mass is only rough, and the interpolation's noise can make it far too light.", "Coordinates of k are in the reciprocal axes of the conventional cell.", "The remaining notes are on the crystal's structure and ground state.", "r²SCAN+rVV10 can choose the wrong magnetic order, or give one to a crystal that really has none."], "caution": "Some of these results are doubtful; see the notes after them.", "structure": {"cell": {"a": 6.449, "c": 12.102}, "sites": [["Na", "2b", 0, 0, 0], ["Li", "2c", "1/3", "2/3", 0.25], ["Sb", "2d", "2/3", "1/3", 0.25], ["Cl", "12i", 0.0015, 0.3566, 0.6312]], "relaxed_in": "r²SCAN+rVV10", "starting_structure": "a calculated one from the Alexandria database"}, "values": {"electron_mass_mₑ": 2.1, "electron_masses_by_direction_mₑ": {"in the ab plane": 1.8, "along c": 2.8}, "electron_density_of_states_mass_mₑ": 0.98, "effective_density_of_conduction_states_at_300_K_per_cm3": 2.5e+19, "conduction_bottom_at": "Γ", "distance_to_the_next_conduction_band_of_its_spin_eV": 0.04, "distance_to_the_conduction_bottom_of_the_other_spin_eV": 3.68, "hole_mass_mₑ": 17, "hole_masses_by_direction_mₑ": {"in the ab plane": 13, "along c": "over 50"}, "hole_density_of_states_mass_mₑ": 17, "effective_density_of_valence_states_at_300_K_per_cm3": 1.8e+21, "valence_top_at": "near k = (0.35, 0.02, 0.04)", "distance_to_the_next_valence_band_of_its_spin_eV": 0.0, "distance_to_the_valence_top_of_the_other_spin_eV": 1.54}, "ground_state": {"method": "r²SCAN+rVV10", "program": "dft", "energy_above_hull_meV_per_atom": 48, "magnetic_order": "ferromagnetic", "kind_of_order_is_decided_in_this_method": false}, "notes_on_the_results": {"notes": ["Holes, whose edge lies at a point near k = (0.35, 0.02, 0.04): 12.6 mₑ in the ab plane and 65 along c, with a harmonic mean of 17.3. Their density-of-states mass, that of one band with both spins which would hold as many carriers as all their valleys do, is 17.0 mₑ. At the edge's own wavevector, the next band of its spin lies 0.02 eV lower. Among the states within 0.1 eV of the edge, that vertical distance falls to zero. The other spin's edge lies about 1.54 eV lower.", "The gap of these bands, 0.28 eV, is well under HSE06's, 0.80, so their edges may be other states than the real ones, or have other shapes.", "The remaining notes are on the crystal's structure and ground state.", "The magnetic order is undecided, since the lowest states are too close to rank with confidence.", "The gap depends on the order: in r²SCAN+rVV10 and on the same k-points, another state, with opposed spins and no net moment, has a gap that is 0.06 eV wider.", "In r²SCAN+rVV10, a gap as narrow as this crystal's is often half the real one, or less.", "By the formula's charges, its Sb has a partly filled s shell, so in the real crystal those ions may split into two valences, and have no moments. In our tests the lowest forms of BaBiO₃, SrBiO₃ and BiO₂ had two Bi sites and no moments."]}, "run_times": {"this_property": ["r²SCAN+rVV10 single point with band energies, 6 runs (18 atoms, 144 k-points, spin-polarised): from 8 s (bands at 1 k-point) to 66 s (bands at 320 k-points) on 16 vCPUs, summing to 3.5 min.", "BoltzTraP2, band interpolation and Boltzmann transport (18 atoms, 4 bands, 123 irreducible k-points): 3 s on 4 vCPUs (AMD EPYC).", "Together these used 57 vCPU-minutes."]}}